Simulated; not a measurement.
{"formula": "CeSnBr6", "space_group": "C2/m", "property": "relaxed structure and formation energy", "method": {"name": "r²SCAN+rVV10", "program": "dft", "known_error": "On layered crystals in our tests, it missed measured formation enthalpies by 0.08 eV per atom and volumes by 1.9% on average. Its competing phases and elements may have used any of our builds. Put on one zero, their energies agreed within 0.13 meV per atom in nine of ten, but about one magnetic run in fifty ended in another state."}, "notes": ["A learned potential took the relaxation's first steps, and DFT finished it. No distortion of lower symmetry was looked for, except any that an order of spins or orbitals brings, so the crystal may be unstable against one.", "The values with spin–orbit coupling rest on a further run, with no atom moved. All the others leave it out.", "The hull is built from a list of measured and predicted phases of these elements, in the same method. Most of those were relaxed by a learned potential and then loosely by DFT, which in a few left the potential's cell as it was.", "A label such as Br1 counts that element's sites, in the structure's order.", "The formation energy is relative to fcc Ce, grey Sn and solid Br₂.", "Our list of phases has no other structure of this formula, so none was compared.", "r²SCAN leaves the 4f electron of trivalent Ce at the Fermi level, which can make an insulator a metal. A partly filled 4f shell has several states in r²SCAN, and a calculation can end in one that is up to 0.1 eV per atom above the lowest."], "caution": "Some of these results are doubtful; see the notes after them.", "structure": {"cell": {"a": 7.108, "b": 11.539, "c": 7.077, "beta": 106.45}, "sites": [["Ce", "2a", 0, 0, 0], ["Sn", "2d", 0, 0.5, 0.5], ["Br", "4i", 0.2538, 0, 0.7659], ["Br", "8j", 0.2352, 0.166, 0.2468]], "relaxed_in": "r²SCAN+rVV10", "before_relaxation": {"source": "a calculated one from the Alexandria database", "space_group": "C2/m", "cell": {"a": 7.212, "b": 12.81, "c": 7.2, "beta": 106.32}, "sites": [["Ce", "2a", 0, 0, 0], ["Sn", "2d", 0, 0.5, 0.5], ["Br", "4i", 0.247, 0, 0.7631], ["Br", "8j", 0.2362, 0.1499, 0.242]]}}, "values": {"formation_energy_eV_per_atom": -1.382, "energy_above_hull_meV_per_atom": 99, "cohesive_energy_eV_per_atom": 3.47, "band_gap_eV": 0.57, "gap_is_direct": true, "least_direct_gap_eV": 0.57, "density_g_per_cm3": 4.4, "volume_Å3_per_atom": 34.79, "magnetic_order": "none", "formation_energy_with_spin_orbit_eV_per_atom": -1.38, "band_gap_with_spin_orbit_eV": 0.5, "least_direct_gap_with_spin_orbit_eV": 0.51, "dimensions_of_bonding": 2, "is_polar": false, "nearest_neighbours_Å": {"Ce–Br": 2.77, "Sn–Br": 2.91}, "neighbours": {"Ce": "6 Br (2 at 2.77 and 4 at 2.80 Å) [CeBr₆ octahedron, angles 86 to 94°]", "Sn": "6 Br (2 at 2.91 and 4 at 2.92 Å) [SnBr₆ octahedron, angles 82 to 98°]", "Br1": "1 Ce at 2.77 Å and 1 Sn at 2.91 Å", "Br2": "1 Ce at 2.80 Å and 1 Sn at 2.92 Å"}, "lowest_mixture_of_other_formulas": [{"formula": "CeBr3", "space_group": "P6_3/m", "share_of_atoms": 0.5, "formation_energy_eV_per_atom": -2.185, "structure_is_from": "the Materials Project"}, {"formula": "SnBr4", "space_group": "P2_1/c", "share_of_atoms": 0.312, "formation_energy_eV_per_atom": -0.744, "structure_is_from": "the Materials Project"}, {"formula": "SnBr2", "space_group": "Pnma", "share_of_atoms": 0.188, "formation_energy_eV_per_atom": -0.832, "structure_is_from": "the Materials Project"}], "energy_above_that_mixture_meV_per_atom": 99}, "notes_on_the_results": {"notes": ["With a gap as narrow as this crystal's, r²SCAN+rVV10 can put the wrong valley lowest, as it does in Ge.", "Through its 6 Br, Ce shares edges with 2 Sn, and corners with 2 Sn. Through its 6 Br, Sn shares edges with 2 Ce, and corners with 2 Ce.", "The strongest bonds, judged by their lengths, form layers, and the shortest contact between those is Br–Br at 3.86 Å.", "No moments survive from a start with parallel spins.", "The band gap is direct, at the zone-boundary point k = (0, 0, 0.5). The conduction bands are as low at the zone-boundary point k = (0.5, 0.5, −0.5), to within 0.01 eV. Here k is in the reciprocal axes of the conventional cell.", "At its size, the gap in r²SCAN+rVV10 is typically 20 to 40% too narrow, by our tests, and can be under half the real one.", "Its Ce comes out tetravalent, with no moment, which is doubtful in a compound without N, O, F or Cl: in our tests Ce was trivalent in all 30 such compounds that had a gap and a measured structure, though most of their formulas ask for that. So the real crystal, if it exists, may have moments on Ce, and then a narrower gap or none, whatever the method's usual error."]}, "run_times": {"relaxation_and_ground_state": ["The learned potential PET-MAD, first guess at the structure, which DFT may not use (8 atoms): 11 s on 4 vCPUs (AMD EPYC).", "r²SCAN+rVV10 single point, 2 runs (8 atoms): 12 s (45 k-points) and 21 s (30 k-points, spin-polarised) on 4 vCPUs (Intel Xeon).", "r²SCAN+rVV10 single point (8 atoms, 192 k-points): 8 s on 16 vCPUs (Intel Xeon).", "r²SCAN+rVV10 relaxation, 2 runs (8 atoms): 6 s (160 k-points, 2 steps) and 12 s (64 k-points, 7 steps) on 16 vCPUs.", "r²SCAN+rVV10 single point with band energies (8 atoms, 84 k-points, bands at 151 k-points): 9 s on 16 vCPUs (Intel Xeon).", "r²SCAN+rVV10 single point with band energies (8 atoms, 84 k-points, bands at 25 k-points): 26 s on 4 vCPUs (Intel Xeon).", "r²SCAN+rVV10+SOC single point with band energies (8 atoms, 45 k-points, bands at 11 k-points): 14 s on 16 vCPUs (Intel Xeon).", "Together these used 18 vCPU-minutes."]}}